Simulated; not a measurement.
{"formula": "ScTaIr6", "space_group": "P4/mmm", "property": "electric field gradients and quadrupole couplings", "method": {"name": "r²SCAN", "program": "dft", "known_error": "These runs use's own PAW data, which differ from the ground state's."}, "notes": ["The gradients are for atoms at rest. Vzz is the tensor's principal value of largest size. A coupling is the size of eQVzz/h, for the isotope's tabulated quadrupole moment Q (Stone, IAEA, INDC(NDS)-0833, 2021). A site's number counts its element's sites in the structure's order.", "Spin–orbit coupling is left out, which can move the gradients at and beside Ta and Ir. In our tests it moved some heavy elements' by next to nothing, and Bi's in Bi₂Se₃ by over half."], "caution": "Some of these results are doubtful; see the notes after them.", "structure": {"cell": {"a": 3.911, "c": 7.804}, "sites": [["Sc", "1a", 0, 0, 0], ["Ta", "1b", 0, 0, 0.5], ["Ir", "1c", 0.5, 0.5, 0], ["Ir", "1d", 0.5, 0.5, 0.5], ["Ir", "4i", 0, 0.5, 0.2556]], "relaxed_in": "r²SCAN", "starting_structure": "a guess, made by putting other elements into another crystal's structure, and relaxing or resizing it with learned potentials"}, "values": {"sites": {"Sc": {"Vzz_1e21_V_per_m2": 0.69, "asymmetry": 0.0, "isotope": "45Sc", "quadrupole_coupling_size_MHz": 3.67, "highest_NQR_line_MHz": 0.787}, "Ta": {"Vzz_1e21_V_per_m2": -3.15, "asymmetry": 0.0, "isotope": "181Ta", "quadrupole_coupling_size_MHz": 241, "highest_NQR_line_MHz": 51.7}, "Ir1": {"Vzz_1e21_V_per_m2": -5.42, "asymmetry": 0.0, "Vzz_axis": "along c", "isotope": "191Ir", "quadrupole_coupling_size_MHz": 107, "highest_NQR_line_MHz": 53.4}, "Ir2": {"Vzz_1e21_V_per_m2": -1.28, "asymmetry": 0.0, "Vzz_axis": "along c", "isotope": "191Ir", "quadrupole_coupling_size_MHz": 25.3, "highest_NQR_line_MHz": 12.7}, "Ir3": {"Vzz_1e21_V_per_m2": -3.81, "asymmetry": 0.08, "Vzz_axis": "at right angles to c", "isotope": "191Ir", "quadrupole_coupling_size_MHz": 75.2, "highest_NQR_line_MHz": 37.6}}}, "ground_state": {"method": "r²SCAN", "program": "dft", "energy_above_hull_meV_per_atom": 0, "magnetic_order": "none"}, "notes_on_the_results": {"notes": ["By Löwdin's projections in the DFT code, Ir1's d orbitals hold 7.95 electrons, and dxy + dx²−y² − (dxz + dyz)/2 − dz² is +0.14, with z along the axis of Vzz; Ir2's d orbitals hold 7.89 electrons, and dxy + dx²−y² − (dxz + dyz)/2 − dz² is +0.04, with z along the axis of Vzz; Ir3's d orbitals hold 7.91 electrons, and dxy + dx²−y² − (dxz + dyz)/2 − dz² is +0.08, with z along the axis of Vzz. These counts move charge from anions to cations, so they compare only between sites with like neighbours, and to about 0.03 electron. A positive imbalance makes Vzz more positive, but uneven p orbitals, which aren't counted, often outweigh it.", "The gradient at Ir1, Ir2 and Ir3 is less sure than the known error says.", "At Sc and Ta, a coarser mesh of k-points may change the gradient by up to a quarter, or by 0.04 × 10²¹ V/m² where it is small."]}, "run_times": {"this_property": ["r²SCAN single point with electric field gradients (8 atoms, 3,150 k-points): 2.5 min on 4 vCPUs (Intel Xeon).", "r²SCAN single point with electric field gradients on a coarser k-mesh as a check (8 atoms, 1,536 k-points): 39 s on 4 vCPUs (Intel Xeon).", "r²SCAN single point (8 atoms, 810 k-points): 21 s on 4 vCPUs (AMD EPYC).", "Together these used 14 vCPU-minutes."]}}